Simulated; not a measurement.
{"series": "Responses to fields and strains: AlN with 4 Ca on cation sites and 4 X on cation sites, in a cell of 48 formula units, stress-free", "what_changes": "the element X", "about": "These values are gathered from the members' own records, and the series may have further members that aren't given here. A pair of members is compared in the methods that have both. The methods disagree on it if two put it in opposite orders, each by more than any stated margin, and it's otherwise too close to tell if one is within that margin. Signs are counted likewise. A percentage is null where the mean size is within the margin. Agreement between methods doesn't show that they're right.", "quantities": [{"quantity": "the wurtzite phase's static permittivity along c", "methods_and_checks": ["DFT, for one domain at 0 K, from structures that the learned potential PET-MAD proposed. Each functional has its own relaxations. Against measurements, the static permittivity of stress-free cells in r²SCAN+rVV10 had errors of −35 to +15% (9 values) in AlN and its alloys."], "members": [{"member": "Ti", "r²SCAN+rVV10": 11.31, "r²SCAN": 11.37, "PBEsol": 12.18, "LDA": 11.88, "HSE06": 11.26}, {"member": "Zr", "r²SCAN+rVV10": 11.29, "r²SCAN": 11.33, "PBEsol": 12.11, "LDA": 11.83, "HSE06": 11.24}, {"member": "Hf", "r²SCAN+rVV10": 10.94, "r²SCAN": 10.98, "PBEsol": 11.74, "LDA": 11.46, "HSE06": 10.92}, {"member": "Si", "r²SCAN+rVV10": 9.95, "r²SCAN": 9.96, "PBEsol": 10.65, "LDA": 10.41, "HSE06": 9.87}, {"member": "Ge", "r²SCAN+rVV10": 9.89, "r²SCAN": 9.92, "PBEsol": 10.61, "LDA": 10.35, "HSE06": 9.81}, {"member": "Sn", "r²SCAN+rVV10": 10.32, "r²SCAN": 10.37, "PBEsol": 11.09, "LDA": 10.79, "HSE06": 10.24}], "agreement": {"margin": 0.05, "all methods": {"on_each_member's_sign": {"agree": 6, "disagree": 0}, "on_each_pair's_order": {"agree": 13, "disagree": 0, "too_close_to_tell": 2}}, "r²SCAN against r²SCAN+rVV10": {"on_each_member's_sign": {"agree": 6, "disagree": 0}, "on_each_pair's_order": {"agree": 13, "disagree": 0, "too_close_to_tell": 2}, "mean_difference": 0.0383, "mean_absolute_difference_as_percent_of_the_mean_size": 0.4, "mean_absolute_difference_in_changes_between_members_as_percent_of_their_mean_size": 2.6}, "PBEsol against r²SCAN+rVV10": {"on_each_member's_sign": {"agree": 6, "disagree": 0}, "on_each_pair's_order": {"agree": 13, "disagree": 0, "too_close_to_tell": 2}, "mean_difference": 0.78, "mean_absolute_difference_as_percent_of_the_mean_size": 7.3, "mean_absolute_difference_in_changes_between_members_as_percent_of_their_mean_size": 10.1}, "LDA against r²SCAN+rVV10": {"on_each_member's_sign": {"agree": 6, "disagree": 0}, "on_each_pair's_order": {"agree": 14, "disagree": 0, "too_close_to_tell": 1}, "mean_difference": 0.503, "mean_absolute_difference_as_percent_of_the_mean_size": 4.7, "mean_absolute_difference_in_changes_between_members_as_percent_of_their_mean_size": 7.2}, "HSE06 against r²SCAN+rVV10": {"on_each_member's_sign": {"agree": 6, "disagree": 0}, "on_each_pair's_order": {"agree": 14, "disagree": 0, "too_close_to_tell": 1}, "mean_difference": -0.06, "mean_absolute_difference_as_percent_of_the_mean_size": 0.6, "mean_absolute_difference_in_changes_between_members_as_percent_of_their_mean_size": 3.6}}}, {"quantity": "the wurtzite phase's e33, in C/m²", "methods_and_checks": ["DFT, for one domain at 0 K, from structures that the learned potential PET-MAD proposed. Each functional has its own relaxations. Against measurements, the constants e of stress-free cells in r²SCAN+rVV10 had errors of −13 to +24% (14 values) in AlN and its alloys."], "members": [{"member": "Ti", "r²SCAN+rVV10": 1.67, "r²SCAN": 1.62, "PBEsol": 1.78, "LDA": 1.86, "HSE06": 1.68}, {"member": "Zr", "r²SCAN+rVV10": 1.73, "r²SCAN": 1.68, "PBEsol": 1.84, "LDA": 1.93, "HSE06": 1.75}, {"member": "Hf", "r²SCAN+rVV10": 1.73, "r²SCAN": 1.67, "PBEsol": 1.83, "LDA": 1.91, "HSE06": 1.74}, {"member": "Si", "r²SCAN+rVV10": 1.52, "r²SCAN": 1.46, "PBEsol": 1.59, "LDA": 1.67, "HSE06": 1.51}, {"member": "Ge", "r²SCAN+rVV10": 1.44, "r²SCAN": 1.38, "PBEsol": 1.5, "LDA": 1.57, "HSE06": 1.44}, {"member": "Sn", "r²SCAN+rVV10": 1.51, "r²SCAN": 1.46, "PBEsol": 1.57, "LDA": 1.64, "HSE06": 1.51}], "agreement": {"margin": 0.015, "all methods": {"on_each_member's_sign": {"agree": 6, "disagree": 0}, "on_each_pair's_order": {"agree": 13, "disagree": 0, "too_close_to_tell": 2}}, "r²SCAN against r²SCAN+rVV10": {"on_each_member's_sign": {"agree": 6, "disagree": 0}, "on_each_pair's_order": {"agree": 13, "disagree": 0, "too_close_to_tell": 2}, "mean_difference": -0.055, "mean_absolute_difference_as_percent_of_the_mean_size": 3.4, "mean_absolute_difference_in_changes_between_members_as_percent_of_their_mean_size": 4.0}, "PBEsol against r²SCAN+rVV10": {"on_each_member's_sign": {"agree": 6, "disagree": 0}, "on_each_pair's_order": {"agree": 13, "disagree": 0, "too_close_to_tell": 2}, "mean_difference": 0.085, "mean_absolute_difference_as_percent_of_the_mean_size": 5.3, "mean_absolute_difference_in_changes_between_members_as_percent_of_their_mean_size": 19.0}, "LDA against r²SCAN+rVV10": {"on_each_member's_sign": {"agree": 6, "disagree": 0}, "on_each_pair's_order": {"agree": 13, "disagree": 0, "too_close_to_tell": 2}, "mean_difference": 0.163, "mean_absolute_difference_as_percent_of_the_mean_size": 10.2, "mean_absolute_difference_in_changes_between_members_as_percent_of_their_mean_size": 24.8}, "HSE06 against r²SCAN+rVV10": {"on_each_member's_sign": {"agree": 6, "disagree": 0}, "on_each_pair's_order": {"agree": 13, "disagree": 0, "too_close_to_tell": 2}, "mean_difference": 0.005, "mean_absolute_difference_as_percent_of_the_mean_size": 0.5, "mean_absolute_difference_in_changes_between_members_as_percent_of_their_mean_size": 8.4}}}, {"quantity": "the wurtzite phase's d33 with its plane clamped, in pm/V", "methods_and_checks": ["DFT, for one domain at 0 K, from structures that the learned potential PET-MAD proposed. Each functional has its own relaxations. Against measurements, the constants d of stress-free cells in r²SCAN+rVV10 had errors of −22 to +28% (9 values) in AlN and its alloys."], "members": [{"member": "Ti", "r²SCAN+rVV10": 5.62, "r²SCAN": 5.45, "PBEsol": 6.56, "LDA": 6.59, "HSE06": 5.65}, {"member": "Zr", "r²SCAN+rVV10": 6.02, "r²SCAN": 5.82, "PBEsol": 7.0, "LDA": 7.05, "HSE06": 6.13}, {"member": "Hf", "r²SCAN+rVV10": 5.96, "r²SCAN": 5.76, "PBEsol": 6.88, "LDA": 6.91, "HSE06": 6.08}, {"member": "Si", "r²SCAN+rVV10": 4.56, "r²SCAN": 4.4, "PBEsol": 5.18, "LDA": 5.19, "HSE06": 4.58}, {"member": "Ge", "r²SCAN+rVV10": 4.33, "r²SCAN": 4.18, "PBEsol": 4.91, "LDA": 4.91, "HSE06": 4.36}, {"member": "Sn", "r²SCAN+rVV10": 4.78, "r²SCAN": 4.63, "PBEsol": 5.39, "LDA": 5.37, "HSE06": 4.81}], "agreement": {"margin": 0.05, "all methods": {"on_each_member's_sign": {"agree": 6, "disagree": 0}, "on_each_pair's_order": {"agree": 14, "disagree": 0, "too_close_to_tell": 1}}, "r²SCAN against r²SCAN+rVV10": {"on_each_member's_sign": {"agree": 6, "disagree": 0}, "on_each_pair's_order": {"agree": 15, "disagree": 0}, "mean_difference": -0.172, "mean_absolute_difference_as_percent_of_the_mean_size": 3.3, "mean_absolute_difference_in_changes_between_members_as_percent_of_their_mean_size": 3.0}, "PBEsol against r²SCAN+rVV10": {"on_each_member's_sign": {"agree": 6, "disagree": 0}, "on_each_pair's_order": {"agree": 15, "disagree": 0}, "mean_difference": 0.775, "mean_absolute_difference_as_percent_of_the_mean_size": 14.9, "mean_absolute_difference_in_changes_between_members_as_percent_of_their_mean_size": 24.4}, "LDA against r²SCAN+rVV10": {"on_each_member's_sign": {"agree": 6, "disagree": 0}, "on_each_pair's_order": {"agree": 15, "disagree": 0}, "mean_difference": 0.792, "mean_absolute_difference_as_percent_of_the_mean_size": 15.2, "mean_absolute_difference_in_changes_between_members_as_percent_of_their_mean_size": 27.5}, "HSE06 against r²SCAN+rVV10": {"on_each_member's_sign": {"agree": 6, "disagree": 0}, "on_each_pair's_order": {"agree": 14, "disagree": 0, "too_close_to_tell": 1}, "mean_difference": 0.0567, "mean_absolute_difference_as_percent_of_the_mean_size": 1.1, "mean_absolute_difference_in_changes_between_members_as_percent_of_their_mean_size": 5.5}}}, {"quantity": "the wurtzite phase's thickness coupling kt², in %", "methods_and_checks": ["DFT, for one domain at 0 K, from structures that the learned potential PET-MAD proposed. Each functional has its own relaxations. Against measurements, the coupling of stress-free cells in r²SCAN+rVV10 had errors of −4 to +94% (7 values) in AlN and its alloys."], "members": [{"member": "Ti", "r²SCAN+rVV10": 8.6, "r²SCAN": 8.1, "PBEsol": 9.8, "LDA": 10.5, "HSE06": 8.7}, {"member": "Zr", "r²SCAN+rVV10": 9.5, "r²SCAN": 8.9, "PBEsol": 10.7, "LDA": 11.5, "HSE06": 9.7}, {"member": "Hf", "r²SCAN+rVV10": 9.6, "r²SCAN": 9.0, "PBEsol": 10.8, "LDA": 11.5, "HSE06": 9.9}, {"member": "Si", "r²SCAN+rVV10": 7.3, "r²SCAN": 6.8, "PBEsol": 8.0, "LDA": 8.6, "HSE06": 7.3}, {"member": "Ge", "r²SCAN+rVV10": 6.6, "r²SCAN": 6.2, "PBEsol": 7.3, "LDA": 7.8, "HSE06": 6.7}, {"member": "Sn", "r²SCAN+rVV10": 7.3, "r²SCAN": 6.9, "PBEsol": 8.0, "LDA": 8.4, "HSE06": 7.4}], "agreement": {"margin": 0.15, "all methods": {"on_each_member's_sign": {"agree": 6, "disagree": 0}, "on_each_pair's_order": {"agree": 13, "disagree": 0, "too_close_to_tell": 2}}, "r²SCAN against r²SCAN+rVV10": {"on_each_member's_sign": {"agree": 6, "disagree": 0}, "on_each_pair's_order": {"agree": 13, "disagree": 0, "too_close_to_tell": 2}, "mean_difference": -0.5, "mean_absolute_difference_as_percent_of_the_mean_size": 6.1, "mean_absolute_difference_in_changes_between_members_as_percent_of_their_mean_size": 7.0}, "PBEsol against r²SCAN+rVV10": {"on_each_member's_sign": {"agree": 6, "disagree": 0}, "on_each_pair's_order": {"agree": 13, "disagree": 0, "too_close_to_tell": 2}, "mean_difference": 0.95, "mean_absolute_difference_as_percent_of_the_mean_size": 11.7, "mean_absolute_difference_in_changes_between_members_as_percent_of_their_mean_size": 19.7}, "LDA against r²SCAN+rVV10": {"on_each_member's_sign": {"agree": 6, "disagree": 0}, "on_each_pair's_order": {"agree": 13, "disagree": 0, "too_close_to_tell": 2}, "mean_difference": 1.57, "mean_absolute_difference_as_percent_of_the_mean_size": 19.2, "mean_absolute_difference_in_changes_between_members_as_percent_of_their_mean_size": 31.4}, "HSE06 against r²SCAN+rVV10": {"on_each_member's_sign": {"agree": 6, "disagree": 0}, "on_each_pair's_order": {"agree": 13, "disagree": 0, "too_close_to_tell": 2}, "mean_difference": 0.133, "mean_absolute_difference_as_percent_of_the_mean_size": 1.6, "mean_absolute_difference_in_changes_between_members_as_percent_of_their_mean_size": 7.9}}}, {"quantity": "the wurtzite phase's C33, in GPa", "methods_and_checks": ["DFT, for one domain at 0 K, from structures that the learned potential PET-MAD proposed. Each functional has its own relaxations. Against measurements, the stiffness of stress-free cells in r²SCAN+rVV10 had errors of −16 to +14% (19 values) in AlN and its alloys."], "members": [{"member": "Ti", "r²SCAN+rVV10": 298.0, "r²SCAN": 298.0, "PBEsol": 272.0, "LDA": 283.0, "HSE06": 296.0}, {"member": "Zr", "r²SCAN+rVV10": 288.0, "r²SCAN": 288.0, "PBEsol": 263.0, "LDA": 274.0, "HSE06": 285.0}, {"member": "Hf", "r²SCAN+rVV10": 290.0, "r²SCAN": 290.0, "PBEsol": 265.0, "LDA": 276.0, "HSE06": 286.0}, {"member": "Si", "r²SCAN+rVV10": 333.0, "r²SCAN": 332.0, "PBEsol": 307.0, "LDA": 321.0, "HSE06": 331.0}, {"member": "Ge", "r²SCAN+rVV10": 332.0, "r²SCAN": 331.0, "PBEsol": 306.0, "LDA": 321.0, "HSE06": 330.0}, {"member": "Sn", "r²SCAN+rVV10": 316.0, "r²SCAN": 315.0, "PBEsol": 292.0, "LDA": 306.0, "HSE06": 314.0}], "agreement": {"margin": 1.5, "all methods": {"on_each_member's_sign": {"agree": 6, "disagree": 0}, "on_each_pair's_order": {"agree": 13, "disagree": 0, "too_close_to_tell": 2}}, "r²SCAN against r²SCAN+rVV10": {"on_each_member's_sign": {"agree": 6, "disagree": 0}, "on_each_pair's_order": {"agree": 14, "disagree": 0, "too_close_to_tell": 1}, "mean_difference": -0.5, "mean_absolute_difference_as_percent_of_the_mean_size": 0.2, "mean_absolute_difference_in_changes_between_members_as_percent_of_their_mean_size": 2.4}, "PBEsol against r²SCAN+rVV10": {"on_each_member's_sign": {"agree": 6, "disagree": 0}, "on_each_pair's_order": {"agree": 14, "disagree": 0, "too_close_to_tell": 1}, "mean_difference": -25.3, "mean_absolute_difference_as_percent_of_the_mean_size": 8.2, "mean_absolute_difference_in_changes_between_members_as_percent_of_their_mean_size": 3.8}, "LDA against r²SCAN+rVV10": {"on_each_member's_sign": {"agree": 6, "disagree": 0}, "on_each_pair's_order": {"agree": 14, "disagree": 0, "too_close_to_tell": 1}, "mean_difference": -12.7, "mean_absolute_difference_as_percent_of_the_mean_size": 4.1, "mean_absolute_difference_in_changes_between_members_as_percent_of_their_mean_size": 9.8}, "HSE06 against r²SCAN+rVV10": {"on_each_member's_sign": {"agree": 6, "disagree": 0}, "on_each_pair's_order": {"agree": 13, "disagree": 0, "too_close_to_tell": 2}, "mean_difference": -2.5, "mean_absolute_difference_as_percent_of_the_mean_size": 0.8, "mean_absolute_difference_in_changes_between_members_as_percent_of_their_mean_size": 3.5}}}]}